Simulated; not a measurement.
{"formula": "Pr2MoB2O9", "space_group": "P-1", "property": "point defect", "of": {"defect": "interstitial H"}, "method": {"name": "HSE06 supercell at one k-point, with the atoms held where r²SCAN left them after a search in PBEsol, and corrected for its size", "program": "VASP 6.6.1, with our DFT code for the band gap and the permittivities, and pydefect 0.10.1 for the correction", "known_error": "Hydrogen's levels were 0.09 eV from measured ones on average in eight semiconductors, though in wide gaps it came out deep where a shallow state is also seen."}, "notes": ["Charges from +1 to −3 were calculated, in a supercell of 84 atoms whose images lie 10.0 Å apart. There, at one mean-value k-point, away from Γ, VASP relaxed 18 defect structures with PBEsol, and then, with r²SCAN, the best at each charge that the defect held. A relaxation stops, often at its first step in the second functional, once it is predicted to gain under 4 meV more in the first or 8 meV in the second, and that gain is counted. One that runs out of steps may have up to 50 meV left. The size correction (after Kumagai and Oba) uses a static permittivity of 9.6 to 11.4 by axis.", "The study in r²SCAN has these doubts. A charge more negative than −1 would be unusual for this defect, and isn't counted. Its last electrons may be trapped on the host's atoms beside it. Whether a charge more negative than −1 is stable isn't known, since that turns on an energy that this method can't give. The hybrid ran only on its structures, so a level beside a charge of −2 isn't settled here either.", "Only its likeliest places were calculated, so a lower one may have been missed. Only the nearest neighbours are listed, so longer bonds may be left out.", "The remaining notes are on the crystal's structure and ground state.", "Pr is calculated as trivalent, with its 4f electrons held in the core, so their moment and levels are left out. Its PAW file is pslibrary's, regenerated with an added f projector that was set by agreement with VASP.", "Pr's filled 4f level can really lie above the anions' bands, and narrow the gap greatly.", "The gap in r²SCAN is usually too narrow, unless a real 4f level lies inside it."], "caution": "Some of these results are doubtful; see the notes after them.", "values": {"host_band_gap_eV": 4.73, "stable_charges": [1, 0, -1], "further_charges_may_be_stable": true, "transition_levels": [{"charges": "+1/0", "above_valence_band_eV": 3.82, "below_conduction_band_eV": 0.91}, {"charges": "0/-1", "above_valence_band_eV": 4.12, "below_conduction_band_eV": 0.61}]}, "structure": {"cell": {"a": 5.311, "b": 7.036, "c": 10.633, "alpha": 74.89, "beta": 76.24, "gamma": 73.38}, "sites": [["Pr", "2i", 0.1304, 0.4204, 0.3145], ["Pr", "2i", 0.3449, 0.2948, 0.9519], ["Mo", "2i", 0.4666, 0.7905, 0.4193], ["B", "2i", 0.0425, 0.9114, 0.1369], ["B", "2i", 0.2386, 0.7483, 0.8443], ["O", "2i", 0.0248, 0.7182, 0.1448], ["O", "2i", 0.0471, 0.6444, 0.8599], ["O", "2i", 0.1904, 0.9569, 0.8151], ["O", "2i", 0.1925, 0.3165, 0.5567], ["O", "2i", 0.2663, 0.9754, 0.0765], ["O", "2i", 0.2677, 0.7093, 0.5697], ["O", "2i", 0.3595, 0.0552, 0.378], ["O", "2i", 0.4211, 0.6729, 0.2993], ["O", "2i", 0.4897, 0.6366, 0.8656]], "relaxed_in": "r²SCAN", "starting_structure": "a measured one from the Crystallography Open Database"}, "ground_state": {"method": "r²SCAN", "program": "our DFT code", "energy_above_hull_meV_per_atom": 0, "magnetic_order_without_4f_moments": "none"}, "notes_on_the_results": {"notes": ["VASP then ran HSE06 on five of the defect's structures and on the perfect cell, with the atoms held. Those are the states that were stable in r²SCAN or might become so, and the hybrid hasn't tested any other charge. The valence-band top is the perfect cell's highest level, moved by r²SCAN's step from its k-point to the true top, and the gap of 4.7 eV is HSE06's by our DFT code. The 4f electrons of Pr are held in the core, so any band edge, level or trapping that they would bring is left out.", "As the Fermi level rises through the gap, the defect's charge seems to go from +1 to 0, then −1, then −2. (+1/0) lies 3.82 eV above the valence-band top and 0.91 eV below the conduction-band bottom. (0/−1) lies 4.12 eV above the valence-band top and 0.61 eV below the conduction-band bottom. (−1/−2) isn't settled, and came out 4.32 eV above the valence-band top and 0.41 eV below the conduction-band bottom.", "Counting from the valence-band top, the study from r²SCAN's energies, in the same gap, has (+1/−1) at 3.90 eV; (−1/−2) at 4.51 eV. Not all of that study's levels are settled.", "At a charge of +1, it has 1 O at 1.00 Å. At a charge of 0, with one unpaired electron and 85% of the atoms' spin on one Mo, it has 1 O at 1.07 Å. At a charge of −1, it has 1 Mo at 1.72 Å and 1 Pr at 2.51 Å. At a charge of −2, with one unpaired electron and 84% of the atoms' spin on one Mo, it has 1 Mo at 1.73 Å, 1 O at 2.10 Å and 1 Pr at 2.46 Å, and one O atom has moved 0.7 Å away from it.", "In the study in r²SCAN, the last electron at a charge of −1 is bound hardly more deeply, if at all, than one that traps itself in the perfect crystal, which gains 1.02 eV with its self-interaction avoided. So it may belong or pass to the host, and that charge may not be stable. In such a compound of Mo, HSE06's gap may be too wide as well as too narrow, and the levels' depths err with it."]}, "run_times": {"this_property": ["Our DFT code, r²SCAN single point (28 atoms, 24 k-points): 22 s on 4 vCPUs (AMD EPYC).", "Our DFT code, HSE06 single point with band energies (28 atoms, 18 k-points, bands at 5 k-points): 2.9 min on 16 vCPUs (AMD EPYC).", "Our DFT code, r²SCAN single point with band energies (28 atoms, 64 k-points, bands at 4 k-points): 13 s on 16 vCPUs (AMD EPYC).", "Our DFT code, r²SCAN DFPT Γ-point phonons, permittivity and Born charges with their ground state (28 atoms, 24 k-points): 31 min on 16 vCPUs (AMD EPYC).", "pydefect, finite-size charge corrections, 25 runs: 2 to 4 s each on 4 vCPUs, summing to 69 s.", "Its runs, timed or not, include those on the perfect crystal, and the semilocal search for the defect's structures."]}}